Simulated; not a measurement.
{"formula": "Cs2BaNp2S7", "space_group": "I4/mmm", "property": "magnetic ground state among collinear orders", "method": {"name": "r²SCAN+rVV10", "program": "dft", "known_error": "On compounds of Ce, Yb and the actinides in our tests, it told rightly whether a magnet has a net moment or is an antiferromagnet in 29 of 41, and gave moments to 30 of 43 that have no magnetic order."}, "notes": ["The moments are spins alone, and a site's is that within a sphere whose radius is about 0.4 of its atom's shortest bond.", "A label such as S2 counts that element's sites, in the structure's order.", "The values with spin–orbit coupling rest on a further run, with no atom moved and the spins started along c. All the others leave it out. A small change in an actinide's spin doesn't show that the coupling matters little.", "A partly filled 5f shell has several states in r²SCAN, and a calculation can end in one that is up to 0.1 eV per atom above the lowest, with another gap and another ranking of the magnetic orders.", "The moments on neptunium are the spins alone, without the orbital moment, which opposes the spin and is usually as large or larger. The real moments on neptunium, and their order, may be quite different, or they may vanish.", "r²SCAN puts the filled 5f levels of neptunium too high and the empty ones too low, so the real gap may be much wider than r²SCAN's.", "With spin–orbit coupling a gap in r²SCAN+rVV10 is usually too narrow, so it needn't be nearer the real one than the gap without."], "caution": "Some of these results are doubtful; see the notes after them.", "values": {"magnetic_order": "antiferromagnetic", "kind_of_order_is_decided_in_this_method": true, "net_moment_μB_per_formula_unit": 0.0, "site_moments_μB": {"Np": [2.26, -2.26], "S2": [0.15, -0.15], "S3": [0.06, -0.06, 0.0]}, "with_spin_orbit": {"sizes_of_spin_moments_μB": {"Np": 2.09, "S": {"from": 0.0, "to": 0.14}}}, "without_it_on_the_same_k_points": {"sizes_of_spin_moments_μB": {"Np": 2.26, "S": {"from": 0.0, "to": 0.15}}}, "list_of_orders_from_another_structure_or_filling": [{"order": "the ground state's order (spins opposed in all of the Np–Np pairs at 5.15 Å, half at 5.21 Å and half at 9.23 Å)", "energy_meV_per_magnetic_atom": -123}, {"order": "parallel spins", "energy_meV_per_magnetic_atom": 0}, {"order": "spins opposed in none of the Np–Np pairs at 5.15 Å, none at 5.21 Å and all at 9.23 Å", "energy_meV_per_magnetic_atom": 0.3}, {"order": "spins opposed in none of the Np–Np pairs at 5.15 Å, half at 5.21 Å and half at 9.23 Å", "energy_meV_per_magnetic_atom": 25}, {"order": "spins opposed in all of the Np–Np pairs at 5.15 Å, all at 5.21 Å and half at 9.23 Å", "energy_meV_per_magnetic_atom": 83}]}, "structure": {"cell": {"a": 5.23, "c": 27.024}, "sites": [["Cs", "4e", 0, 0, 0.1836], ["Ba", "2a", 0, 0, 0], ["Np", "4e", 0, 0, 0.4052], ["S", "2b", 0, 0, 0.5], ["S", "4e", 0, 0, 0.3148], ["S", "8g", 0, 0.5, 0.0854]], "relaxed_in": "r²SCAN+rVV10", "starting_structure": "a calculated one from the Alexandria database"}, "ground_state": {"method": "r²SCAN+rVV10", "program": "dft", "energy_above_hull_meV_per_atom": 70}, "notes_on_the_results": {"notes": ["By their coarse meshes of k-points, the list's energies can be several meV off.", "The runs in the list of orders had another structure, spin state or filling of the orbitals than the ground state, so their energies don't measure the coupling of its spins.", "Spins are opposed in all of the Np–Np pairs at 5.12 Å and in half at 5.23 Å. The spins form (101) layers 1.0 to 4.2 Å apart, two up and two down. The pairs that S bridges at over 140° are Np–S–Np at 5.12 Å (180°), all opposed; and Np–S–Np at 5.23 Å (169°), half opposed.", "This is the lowest state found from 11 collinear starts. The list's distances and energies, per Np, are from rougher runs with fewer k-points, on the structure to which parallel spins first relaxed. With the two compared states relaxed and with the full k-points, this state lies 92 meV per Np below parallel spins. The list leaves out further states, from +57 up. In the list, the states at 0, +0.3 and +25 are metals.", "The starting structure's symmetry leaves electrons in a partly filled degenerate level, which this order's lower symmetry splits. Parallel spins weren't found with it split alike, so the difference between the two isn't a coupling of spins alone.", "Spin–orbit coupling, which the search of orders leaves out, splits an f shell's levels by itself, so the real crystal may gain nothing by distorting.", "In its magnetic order, a distortion strains the crystal by up to 0.5% and shifts atoms by up to 0.02 Å, which is averaged out in the structure that is given.", "A run with spin–orbit coupling can settle in several states, so it was started both afresh and from the saved density of a run without the coupling. The start from the density gives the values with the coupling, since it ended 90 meV per Np atom below the fresh start, which had no gap, or one under 0.05 eV. These starts can't rule out a still lower state. Each run that read the density was on the DFT code, and its time includes a repeat of the run that saved it."]}}